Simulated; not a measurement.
{"formula": "Fe3Si", "space_group": "Fm-3m", "property": "magnetocrystalline anisotropy and orbital moments", "method": {"name": "r²SCAN with spin–orbit coupling, by second variation with a local stand-in for r²SCAN's exchange–correlation kernel in the spins' response", "program": "dft", "known_error": "On 20 ferromagnetic metals in our tests, given their measured structures and orders, it had the measured easy direction for 15 and the anisotropy constant within a factor of two for 10, but another order can reverse its sign."}, "notes": ["The finest k-mesh has 8,000 points, with 38 empty bands and a smearing of 0.1 eV.", "By its cubic symmetry the crystal has no anisotropy of second order.", "An element's sites are numbered as they come in the structure.", "The remaining notes are on the crystal's structure and ground state.", "A real form can lie above another if it is made at high pressure or temperature. DFT can also misrank two forms, as r²SCAN puts rutile above anatase, and hcp Co above bcc.", "r²SCAN puts the magnetic metals Cr, Fe and Co too low in energy beside many of their compounds, so one that has been made can seem unstable, most of all where that element is among its competing phases.", "r²SCAN can give a metal moments that are too large, or that the real one lacks, and can choose the wrong order."], "caution": "Some of these results are doubtful; see the notes after them.", "structure": {"cell": {"a": 5.621}, "sites": [["Fe", "4a", 0, 0, 0], ["Fe", "8c", 0.25, 0.25, 0.25], ["Si", "4b", 0.5, 0.5, 0.5]], "relaxed_in": "r²SCAN", "starting_structure": "a calculated one from the Open Quantum Materials Database"}, "values": {"anisotropy_constant_MJ_per_m3": null}, "ground_state": {"method": "r²SCAN", "program": "dft", "energy_above_hull_meV_per_atom": 15, "magnetic_order": "ferromagnetic"}, "notes_on_the_results": {"notes": ["The cell in which it was calculated lacks the crystal's cubic symmetry, so the constant below is only that cell's error, and isn't given as a value.", "Spin–orbit coupling is added to the collinear state by second variation. In r²SCAN the spin moments within atomic spheres are Fe1 2.65, Fe2 2.14, Si −0.09 μB. The net spin moment gives μ₀M = 1.72 T.", "The spins come out lying in the plane at right angles to c. Along c they cost 0.0001 meV per magnetic atom more, so K = −0.0008 MJ/m³, to within about 0.0357 from the k-points and their smearing. K is too near its error, so which direction is easier isn't settled.", "In meV per magnetic atom, the energy along a less that along c is made of −0.0001 from spin–orbit coupling in second variation and +0.0000 from the dipolar fields of every atom's moment (without a sample's shape). Half the change in each element's spin–orbit energy is Fe −0.0001, Si +0.0000. That splits what two elements cause together equally between them, and would add up to the first part if second order were exact.", "Orbital moments within atomic spheres, in second variation, with the spins along c and then along a, and positive where parallel to the atom's spin: Fe1 0.034 and 0.034; Fe2 0.049 and 0.049 μB.", "The anisotropy field 2|K|/M would be 0.0012 T, but no field, magnetic hardness or energy product is given as a value, since K's sign isn't settled.", "The remaining notes are on the crystal's structure and ground state.", "The crystal's relaxation began in space group I4/mmm with 4 atoms in the primitive cell, and ended within 0.03 Å of the higher symmetry of space group Fm-3m.", "The crystal lies 15 meV per atom above another structure of this formula, one from our own calculations in space group Pm-3n."]}, "run_times": {"this_property": ["r²SCAN single point with force-theorem magnetic anisotropy (4 atoms, 10×10×10 k-mesh, spin-polarised): 38 s on 4 vCPUs (Intel Xeon).", "r²SCAN single point with force-theorem magnetic anisotropy (4 atoms, 10×10×10 k-mesh, 20×20×20 k-mesh for the non-self-consistent bands, spin-polarised): 31 s on 16 vCPUs (Intel Xeon).", "pymatgen, Ewald sums of magnetic dipoles: 1 s on 4 vCPUs (AMD EPYC).", "Together these used 11 vCPU-minutes."]}}